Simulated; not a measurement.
{"formula": "V2MoO6", "space_group": "P4_2/mnm", "property": "band gap", "method": {"name": "HSE06, without phonons or spin–orbit coupling", "program": "dft", "known_error": "In our tests HSE06 and r²SCAN disagreed on which magnets are half-metals, as on Co₂MnSi and Co₂FeSi, and we have no test of one spin's gap against measurement."}, "notes": ["HSE06 exaggerates a metal's splitting of the spins, and can make a half-metal of one that really has no such gap, or no moments.", "The calculation keeps the crystal's symmetry, so it could miss a gap that needs orbitals or charges to order, or atoms to pair.", "Spin–orbit coupling, which is left out, can open a gap in a partly filled 4d or 5d shell.", "An atomic sphere holds only a third to three quarters of a 4d or 5d ion's spin.", "The remaining notes are on the crystal's structure and ground state.", "r²SCAN+U can choose the wrong magnetic order, or give one to a crystal that really has none.", "A U can give moments to a compound with one d electron that really has none, as it does the metal SrVO₃, and VO₂, whose ions really pair."], "caution": "The crystal's structure or ground state is in some doubt; see the notes after the results.", "structure": {"cell": {"a": 4.527, "c": 9.125}, "sites": [["V", "4e", 0, 0, 0.334], ["Mo", "2a", 0, 0, 0], ["O", "4f", 0.304, 0.304, 0], ["O", "8j", 0.2991, 0.2991, 0.3311]], "relaxed_in": "r²SCAN+U (U = 1 eV on V and 2.7 eV on Mo)", "starting_structure": "a guess, made by putting other elements into another crystal's structure, and relaxing or resizing it with learned potentials"}, "values": {"band_gap_eV": 0.0, "gap_of_one_spin_eV": 3.77, "sizes_of_the_largest_moments_within_atomic_spheres_μB": {"V": 1.14, "Mo": 0.78}}, "ground_state": {"method": "r²SCAN+U", "program": "dft", "energy_above_hull_meV_per_atom": 7, "band_gap_eV": 0.0, "magnetic_order": "ferromagnetic"}, "notes_on_the_results": {"notes": ["It is a half-metal in HSE06: the minority spin has a gap of 3.77 eV, with the Fermi level about 2.5 eV above the gap's lower edge.", "In r²SCAN+U it is a half-metal too.", "The remaining notes are on the crystal's structure and ground state.", "The gap depends on the magnetic order: on the k-points of the final runs in r²SCAN+U, an order with opposed spins at +13.8 meV per V or Mo atom has a gap of about 0.3 eV, where the given order has none.", "The crystal comes out as a metal with its U, which suits insulators: a U favours moments, and an order of charges or orbitals that would open a gap can be missed."]}, "run_times": {"this_property": ["HSE06 single point with band energies, 2 runs (18 atoms, 72 k-points, bands at 13 k-points, spin-polarised): 9.5 to 13 min each on 16 vCPUs (AMD EPYC).", "PBEsol+U single point, 6 runs (18 atoms, 16 k-points, spin-polarised): 6 to 25 s each on 4 vCPUs (AMD EPYC), summing to 71 s.", "PBEsol+U search for the lowest filling of the orbitals (18 atoms, 16 k-points, spin-polarised, light settings): 5.3 min on 4 vCPUs (AMD EPYC).", "Together these used 6.4 vCPU-hours."]}}